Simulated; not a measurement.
{"formula": "AgAs2", "space_group": "P2_1/c", "property": "orbital make-up of the electronic states", "method": {"name": "r²SCAN, with Löwdin's projections of the states", "program": "our DFT code", "known_error": "In our tests on 61 crystals, our DFT code and VASP agreed within 0.05 eV on a centre and 1 point on a share nine times in ten, but another choice of orbitals often changes a share by 10 to 60% of itself, and typically moves a centre by 0.1 eV, or by 0.3 for an early metal's d and 0.7 for a metal's p."}, "notes": ["Our DFT code projects the states on free atoms' orbitals, made orthogonal by Löwdin's method, and our own script averages over energy, so counts and shares are approximate.", "A shell's centre is the mean energy of the middle 80% of its filled states, over all its element's atoms, and its marks are the means around their 10% and 90% points. Its count includes its share of the bonds, so a formally empty shell has one too.", "Energies are from the valence-band top, and states are counted down to −12 eV, or −17 for As 4s and As 4p. A shell may have gaps between its marks, so its centre is a mean and needn't be a level. Weight in a distant band can pull a mark far out, and the centre too.", "The shares of the highest filled and the lowest empty state are means over any states that are degenerate with them. Those within 0.3 eV can differ, since a flatter band nearby can outweigh that state.", "The rest of the states lies in shells that aren't named, such as most elements' outer s, or in no orbital, as between the atoms. Most metals' empty p shells aren't projected on, so their neighbours' counts and shares take in part of that weight."], "values": {"filled_shells": {"Ag 4d": {"electrons_per_atom": 9.8, "centre_eV": -4.41, "lower_mark_eV": -5.4, "upper_mark_eV": -2.9}, "As 4s": {"electrons_per_atom": 1.7, "centre_eV": -11.2, "lower_mark_eV": -14.1, "upper_mark_eV": -5.2}, "As 4p": {"electrons_per_atom": 3.5, "centre_eV": -3.64, "lower_mark_eV": -8.2, "upper_mark_eV": -0.9}}, "shares_within_0.3_eV_of_the_valence_band_top_percent": {"As 4p": 75, "Ag 4d": 14, "As 4s": 4, "the rest": 7}, "shares_within_0.3_eV_of_the_conduction_band_bottom_percent": {"As 4p": 54, "As 4s": 23, "Ag 4d": 4, "the rest": 19}, "shares_of_the_highest_filled_state_percent": {"As 4p": 78, "Ag 4d": 16, "As 4s": 1, "the rest": 5}, "shares_of_the_lowest_empty_state_percent": {"As 4p": 47, "As 4s": 27, "Ag 4d": 4, "the rest": 22}}, "structure": {"cell": {"a": 6.414, "b": 5.491, "c": 8.444, "beta": 112.67}, "sites": [["Ag", "4e", 0.152, 0.0236, 0.4173], ["As", "4e", 0.2544, 0.7284, 0.7], ["As", "4e", 0.4022, 0.1071, 0.0803]], "relaxed_in": "r²SCAN", "starting_structure": "a calculated one from the Alexandria database"}, "ground_state": {"method": "r²SCAN", "program": "our DFT code", "energy_above_hull_meV_per_atom": 33, "magnetic_order": "none"}, "notes_on_the_results": {"notes": ["The remaining notes are on the crystal's structure and ground state.", "At its size, the gap in r²SCAN is typically 20 to 40% too narrow, by our tests, and can be under half the real one."]}, "run_times": {"this_property": ["Our DFT code, r²SCAN single point with density of states (12 atoms, 120 k-points, 700-point k-mesh for the density of states): 37 s on 16 vCPUs (AMD EPYC)."]}}